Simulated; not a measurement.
{"formula": "Na4USe5", "space_group": "I4/m", "property": "refractive index and optical absorption", "method": {"name": "r²SCAN with spin–orbit coupling, by independent particles, with the shift that would give HSE06's gap without the coupling, and without excitons, local fields or phonons", "program": "dft", "known_error": "In our tests it missed 15 measured gaps of compounds of Tl, Pb or Bi by 0.4 eV on average, mostly too low, and eight refractive indices were 4% too high."}, "notes": ["Each transition is smeared by 0.1 eV, which limits how well an onset is placed.", "The remaining notes are on the crystal's structure and ground state.", "With spin–orbit coupling a gap in r²SCAN+rVV10 is usually too narrow, so it needn't be nearer the real one than the gap without."], "caution": "Some of these results are doubtful; see the notes after them.", "values": {"refractive_index_at_long_wavelengths": 2.64, "electronic_permittivity": 6.95, "refractive_index_at_589_nm": 2.73, "refractive_index_at_589_nm_by_polarisation": {"across c": 3.1, "along c": 1.82}, "birefringence_at_long_wavelengths": 0.117, "birefringence_at_589_nm": 1.279, "abbe_number": null, "onset_of_direct_absorption_at_1_per_μm_eV": 1.48, "onset_above_band_gap_eV": 0.11, "onset_of_direct_absorption_at_10_per_μm_eV": 1.56, "direct_absorption_at_589_nm_per_μm": 8.7, "efficiency_of_an_ideal_solar_cell_0.5_μm_thick_by_direct_absorption_percent": 29.3}, "structure": {"cell": {"a": 9.263, "c": 5.737}, "sites": [["Na", "8h", 0.197, 0.4037, 0], ["U", "2a", 0, 0, 0], ["Se", "2b", 0, 0, 0.5], ["Se", "8h", 0.0877, 0.7276, 0]], "relaxed_in": "r²SCAN+rVV10", "starting_structure": "a calculated one from the Open Quantum Materials Database"}, "ground_state": {"method": "r²SCAN+rVV10", "program": "dft", "energy_above_hull_meV_per_atom": 52, "magnetic_order": "none"}, "notes_on_the_results": {"notes": ["Every transition is moved up by 0.88 eV, which without the coupling would make the least direct gap 1.63 eV, as in HSE06. The coupling narrows r²SCAN's least direct gap by 0.15 eV, to 0.61 eV, which the shift makes 1.48 eV. It narrows r²SCAN's band gap by 0.21 eV, and the same change turns the 1.58 eV in HSE06 into 1.37 eV.", "Up to 8 eV, the mean ε₂, smoothed by 0.1 eV, has peaks of 4.7 at 1.7 eV, 5.3 at 3.0 eV and 5.9 at 5.7 eV.", "Light of 589 nm lies above the direct gap, so the index there is the real part of a complex one, which we haven't tested and which can change fast with the wavelength. The mean index doesn't rise from 656 nm to 486, where it is 2.61 and 2.59, so it has no Abbe number.", "Sunlight (AM1.5G) offers 33.9 mA/cm² above the band gap of 1.37 eV, of which a film 500 nm thick on a mirror, with no reflection at its front, absorbs 29.6 by direct transitions. With only the radiative loss of a perfect absorber with that gap, a film's efficiency would be 29.3%. That is as uncertain as the absorption near the edge.", "Without the coupling, by the same functional and shift, absorption would reach 1 per μm at 1.66 eV, which is 0.08 eV above its band gap of 1.58 eV; at 589 nm the absorption would be 37 per μm and the index 2.75; a film's efficiency would be 27.9%.", "With an empty 5f shell, the real absorption can begin far under HSE06's gap. UO₃'s begins about 1 eV under it (Wei et al., Chem. Sci. 16, 6744, 2025), and uranyl salts absorb from 2.5 eV (Skrodzki et al., Sci. Rep. 8, 11629, 2018), though our HSE06 gives UO₂F₂ a gap of 5.0 eV. The shift exceeds the unshifted direct gap with the coupling, so the strength of the absorption near the edge is uncertain. r²SCAN misplaces the f levels of uranium, so the transitions from or to them are unreliable.", "HSE06's own gap with the coupling is 1.20 eV, where this spectrum takes 1.37.", "The remaining notes are on the crystal's structure and ground state.", "At its size, the gap in r²SCAN+rVV10 is typically 20 to 40% too narrow, by our tests, and can be under half the real one."]}, "run_times": {"this_property": ["r²SCAN single point, 2 runs (10 atoms): 6 s (45 k-points) and 14 s (160 k-points) on 4 vCPUs (AMD EPYC).", "r²SCAN single point with band energies (10 atoms, 96 k-points, bands at 93 k-points): 9 s on 16 vCPUs (AMD EPYC).", "r²SCAN single point with band energies, 2 runs (10 atoms, 96 k-points): 15 s (bands at 43 k-points) and 15 s (bands at 26 k-points) on 4 vCPUs (AMD EPYC).", "HSE06 single point with band energies (10 atoms, 81 k-points, bands at 7 k-points): 2.3 min on 16 vCPUs (AMD EPYC).", "r²SCAN+SOC single point with band energies (10 atoms, 81 k-points, with a search for the band edges over many further k-points): 12 s on 16 vCPUs (AMD EPYC).", "r²SCAN+SOC ground state and band symmetries (10 atoms, 6×6×6 k-mesh): 56 s on 16 vCPUs (AMD EPYC).", "r²SCAN+SOC single point with independent-particle optics (10 atoms, 6×6×6 k-mesh, 18×18×18 k-mesh for the optics, 116 empty bands): 64 min on 32 vCPUs (AMD EPYC).", "r²SCAN single point with independent-particle optics (10 atoms, 6×6×6 k-mesh, 18×18×18 k-mesh for the optics, 123 bands): 78 s on 16 vCPUs (AMD EPYC).", "r²SCAN single point with independent-particle optics (10 atoms, 160 k-points, 80-point k-mesh for the optics, 123 bands, k·p interpolation between the k-points): 37 s on 4 vCPUs (AMD EPYC).", "Together these used 35 vCPU-hours."]}}